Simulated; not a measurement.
{"material": "amorphous Hf₉₀Ti₁₀ oxide", "family": "optical oxide films and glasses", "design": {"base": "Hf", "second": "Ti", "second_percent": 10, "third": null, "third_percent": 0, "fourth": null, "fourth_percent": 0}, "nominal_atomic_percent": {"Hf": 30.0, "O": 66.67, "Ti": 3.33}, "method": "One cell of this glass, which learned potentials quenched from the melt and DFT then relaxed. One cell's values scatter about the glass's. Springs kept the hot anions from pairing. So fast a quench leaves more disorder than a real glass has, and the composition may really crystallise or unmix. VASP then calculated the cells in r²SCAN+rVV10 at one k-point, without spin. A cell counts as relaxed if no force is over 0.15 eV/Å. A learned potential proposes how the ions follow a strain or a field, and directions in which it slides are pinned. That can leave one cell's modulus a fifth too high. The moduli are Voigt's averages, an upper bound. Neighbours are counted within 1.32 times the cation's usual distance to its three nearest anions, and their means are over the cations. The mean bond length averages each kind of bond's median. The formation energy is from the elements' crystals and molecules, whose runs had their own cutoff and k-meshes, with no correction. The electrons' responses are plain r²SCAN's. The spectrum is of independent electrons on a finer mesh, with the empty bands raised by HSE06's shift. Tauc's line is fitted where α is 30,000 to 200,000 per cm, and no gap is given where it ends well below the cells' lowest transitions. The index is at 633 nm, from ε∞ in a finite field, with that spectrum's dispersion.", "check_against_measurements": {"summary": "Against measurements on dense films and bulk glasses of oxides and oxynitrides, this method's mean error, and its root-mean-square error in a change, were: density 1% low and 5% (45 cases); Young's modulus 18% low and 21% (29 cases); index 1% high and 3% (34 cases); dielectric constant κ 3% low and 37% (76 cases); Tauc gap 13% low and 23% (31 cases, and 1 with no value). Over amorphous materials of all sorts, they were 1% high and 2% for 50 bond lengths, and 1% high and 13% for 53 coordination numbers. No formation energy or thermal conductivity was compared.", "properties": {"density": {"bar": "met", "least_change_taken_as_resolved": "12%"}, "Young's modulus": {"bar": "missed, with an error in a change of 21% (23% among films), against a bar of 11% and 64% for predicting no change", "least_change_taken_as_resolved": "26%"}, "refractive index": {"bar": "missed, with an error in a change of 4.1% among films, against a bar of 3.5% and 19% for predicting no change", "least_change_taken_as_resolved": "7%"}, "dielectric constant κ": {"bar": "missed, with an error in a change of 37% (45% among films), against a bar of 15% and 90% for predicting no change", "least_change_taken_as_resolved": "57%"}, "Tauc gap": {"bar": "missed, with an error in a change of 23%, against a bar of 9% and 39% for predicting no change", "least_change_taken_as_resolved": "26%"}, "mean bond length": {"bar": "missed, with an error in a change of 2.7% among films, against a bar of 2% and 22% for predicting no change", "least_change_taken_as_resolved": "4%"}, "mean coordination number": {"bar": "missed, with an error in a change of 13% (15% among films), against a bar of 10% and 69% for predicting no change", "least_change_taken_as_resolved": "17%"}}}, "atoms_in_the_cell": {"Hf": 30, "O": 66, "Ti": 3}, "density_g_per_cm3": 8.874, "youngs_modulus_gpa": 130.495, "mean_coordination": 6.242, "mean_bond_length_angstrom": 2.082, "formation_energy_ev_per_atom": -3.678, "bulk_modulus_gpa": 121.114, "shear_modulus_gpa": 49.414, "failures": [], "structure_from_the_learned_potential": {"cubic_cell_side_angstrom": 10.722, "positions_angstrom": {"Hf": [[3.787, 9.564, 4.142], [2.221, 1.599, 1.926], [1.152, 1.438, 8.539], [6.553, 0.413, 10.29], [9.831, 0.922, 3.49], [4.273, 9.046, 1.073], [10.222, 3.745, 5.782], [4.548, 6.284, 3.64], [0.221, 3.444, 0.29], [2.069, 4.729, 7.827], [5.19, 2.487, 2.618], [7.774, 4.021, 8.778], [6.378, 9.77, 7.365], [6.449, 4.154, 5.047], [8.928, 1.152, 7.31], [10.306, 9.821, 10.158], [10.327, 7.031, 7.508], [5.355, 2.38, 7.654], [4.705, 4.415, 0.069], [4.691, 7.141, 6.8], [1.276, 5.389, 2.707], [3.036, 2.146, 5.587], [6.974, 5.984, 1.492], [8.99, 6.042, 3.864], [3.52, 10.141, 8.912], [0.95, 8.637, 2.406], [8.389, 8.964, 5.077], [7.637, 7.389, 9.275], [8.023, 9.35, 1.798], [1.983, 6.82, 10.489]], "O": [[3.105, 5.137, 9.909], [4.0, 7.805, 5.079], [5.296, 5.705, 5.553], [9.43, 1.872, 5.229], [5.004, 4.178, 3.565], [3.689, 3.54, 7.214], [6.182, 9.726, 1.19], [1.017, 3.437, 9.128], [5.652, 3.375, 9.406], [6.655, 3.851, 7.083], [1.027, 0.952, 3.376], [2.882, 10.094, 2.135], [6.805, 1.659, 1.187], [0.761, 8.429, 0.326], [4.921, 6.085, 1.415], [3.287, 2.228, 3.572], [8.454, 10.413, 0.1], [2.353, 7.181, 1.828], [2.787, 5.476, 3.89], [10.101, 9.921, 1.901], [10.615, 4.676, 4.011], [8.884, 3.524, 10.515], [7.021, 2.452, 3.762], [6.586, 7.6, 7.485], [6.351, 3.993, 1.382], [8.634, 4.907, 2.065], [1.837, 8.962, 4.199], [7.952, 10.619, 3.569], [9.582, 2.254, 1.982], [3.196, 6.304, 7.569], [9.503, 8.322, 9.054], [7.517, 1.762, 8.841], [6.342, 9.548, 5.275], [2.849, 0.131, 5.519], [4.384, 9.119, 7.4], [6.739, 9.277, 9.317], [8.247, 7.971, 3.279], [1.382, 3.048, 6.333], [9.186, 7.219, 5.649], [0.368, 0.616, 6.812], [10.685, 7.009, 2.997], [6.721, 5.647, 10.035], [8.711, 5.867, 8.341], [3.49, 8.273, 10.097], [1.351, 3.421, 2.006], [6.933, 1.039, 6.491], [1.146, 1.575, 0.169], [4.785, 8.27, 2.855], [0.789, 8.552, 6.812], [5.38, 0.487, 8.471], [7.879, 7.617, 0.642], [9.976, 0.793, 9.027], [5.133, 0.468, 3.535], [10.154, 9.877, 4.694], [4.355, 0.042, 10.644], [0.718, 5.379, 0.647], [8.405, 4.615, 5.21], [0.937, 6.415, 8.866], [3.928, 2.777, 1.042], [1.521, 10.253, 9.258], [6.813, 5.932, 3.544], [8.456, 9.826, 6.956], [9.299, 3.192, 7.552], [5.1, 2.276, 5.539], [3.061, 1.2, 7.919], [0.415, 5.356, 6.688]], "Ti": [[1.018, 9.907, 5.732], [6.548, 0.806, 4.631], [8.062, 3.085, 1.411]]}}, "structure_relaxed_by_dft": {"cubic_cell_side_angstrom": 10.704, "positions_angstrom": {"Hf": [[3.786, 9.549, 4.143], [2.224, 1.589, 1.91], [1.155, 1.458, 8.495], [6.54, 0.414, 10.28], [9.815, 0.908, 3.478], [4.271, 9.011, 1.075], [10.204, 3.735, 5.778], [4.538, 6.275, 3.645], [0.21, 3.439, 0.293], [2.057, 4.725, 7.818], [5.175, 2.495, 2.619], [7.761, 4.003, 8.761], [6.362, 9.757, 7.366], [6.451, 4.162, 5.048], [8.908, 1.15, 7.287], [10.292, 9.826, 10.126], [10.301, 7.019, 7.485], [5.315, 2.367, 7.639], [4.714, 4.421, 0.061], [4.677, 7.14, 6.789], [1.268, 5.38, 2.695], [3.018, 2.142, 5.577], [6.969, 5.98, 1.503], [8.991, 6.037, 3.864], [3.511, 10.119, 8.9], [0.96, 8.629, 2.392], [8.365, 8.95, 5.061], [7.627, 7.37, 9.261], [8.019, 9.327, 1.79], [1.973, 6.81, 10.457]], "O": [[3.093, 5.121, 9.909], [3.968, 7.779, 5.072], [5.292, 5.703, 5.555], [9.413, 1.862, 5.221], [4.999, 4.176, 3.575], [3.68, 3.554, 7.158], [6.176, 9.708, 1.2], [1.027, 3.444, 9.125], [5.644, 3.36, 9.379], [6.65, 3.81, 7.064], [1.033, 0.962, 3.381], [2.876, 10.072, 2.13], [6.797, 1.663, 1.188], [0.759, 8.431, 0.316], [4.916, 6.091, 1.415], [3.287, 2.216, 3.555], [8.445, 10.401, 0.096], [2.359, 7.171, 1.814], [2.778, 5.453, 3.886], [10.083, 9.916, 1.921], [10.608, 4.659, 4.008], [8.862, 3.513, 10.497], [7.01, 2.451, 3.766], [6.576, 7.594, 7.473], [6.34, 3.992, 1.388], [8.633, 4.902, 2.059], [1.84, 8.944, 4.187], [7.931, 10.593, 3.564], [9.579, 2.259, 1.98], [3.213, 6.294, 7.61], [9.481, 8.319, 9.018], [7.511, 1.733, 8.83], [6.307, 9.535, 5.266], [2.844, 0.126, 5.508], [4.371, 9.116, 7.375], [6.729, 9.259, 9.312], [8.226, 7.942, 3.268], [1.356, 3.004, 6.381], [9.172, 7.21, 5.637], [0.36, 0.602, 6.783], [10.674, 7.004, 2.994], [6.694, 5.633, 10.025], [8.691, 5.85, 8.322], [3.482, 8.265, 10.066], [1.356, 3.414, 1.991], [6.907, 1.033, 6.492], [1.132, 1.562, 0.161], [4.785, 8.257, 2.865], [0.804, 8.532, 6.801], [5.364, 0.481, 8.472], [7.871, 7.604, 0.633], [9.97, 0.804, 8.994], [5.124, 0.469, 3.518], [10.133, 9.848, 4.677], [4.344, 0.037, 10.637], [0.7, 5.379, 0.64], [8.403, 4.619, 5.219], [0.925, 6.408, 8.84], [3.928, 2.779, 1.035], [1.52, 10.253, 9.218], [6.808, 5.913, 3.55], [8.439, 9.81, 6.93], [9.286, 3.186, 7.549], [5.077, 2.232, 5.523], [3.078, 1.216, 7.883], [0.42, 5.348, 6.666]], "Ti": [[1.018, 9.886, 5.713], [6.52, 0.806, 4.629], [8.048, 3.077, 1.417]]}}, "run_times": ["melt and quench on the learned potential PET-MAD-S 1.6 (with VASP's single points, to correct its pressure), 6 runs (99 to 102 atoms): 3,977 to 16,218 s each on 4 vCPUs (AMD EPYC, Intel Xeon).", "r²SCAN+rVV10 relaxation in VASP, 6 runs (99 to 102 atoms): 552 to 2,067 s each on 16 vCPUs (AMD EPYC).", "r²SCAN response to a field in VASP, 4 runs (99 to 102 atoms): 1,567 to 1,998 s each on 16 vCPUs (AMD EPYC, Intel Xeon).", "r²SCAN+rVV10 force constants in VASP, 4 runs (99 to 102 atoms): 711 to 2,991 s each on 16 vCPUs (AMD EPYC).", "r²SCAN+rVV10 elastic constants in VASP, 6 runs (99 to 102 atoms): 1,324 to 2,723 s each on 16 vCPUs (AMD EPYC).", "HSE06 levels in VASP, 4 runs (99 to 102 atoms): 252 to 364 s each on 16 vCPUs (AMD EPYC).", "r²SCAN optical spectrum in VASP, 4 runs (99 to 102 atoms): 450 to 856 s each on 16 vCPUs (AMD EPYC, Intel Xeon)."]}